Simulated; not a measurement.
{"material": "amorphous Si₆₅Al₂₁Zr₁₄ oxynitride with 51% N", "nominal_atomic_percent": {"Al": 8.37, "N": 30.68, "O": 29.48, "Si": 25.9, "Zr": 5.58}, "how_its_cells_were_made": "The learned potential PET-MAD-S 1.6 cooled 6 melts of about 98 atoms (starting temperature 3700 to 4300 K) at 82 to 95 K/ps, with its pressure corrected to DFT's, to 45% of their starting temperature, and then to 300 K in a few ps. VASP, in r²SCAN+rVV10 without spin, then relaxed each glass's atoms and volume at 0 K. Springs kept the hot anions from pairing. So fast a quench leaves more disorder than a real glass has, and the composition may really crystallise or unmix.", "cell": "Number 3 of 6. One cell's values scatter about the glass's.", "atoms_in_the_cell": {"Al": 9, "N": 31, "O": 29, "Si": 26, "Zr": 5}, "structure": {"method": "A learned potential's quench, last relaxed in r²SCAN+rVV10 by our DFT code.", "cubic_cell_side_angstrom": 10.579, "positions_angstrom": {"Al": [[5.89, 0.26, 10.16], [5.85, 5.03, 0.27], [9.66, 8.91, 8.14], [3.46, 9.85, 6.53], [4.19, 7.35, 8.22], [0.6, 4.43, 2.76], [1.49, 1.77, 6.17], [1.6, 9.13, 1.33], [0.55, 4.6, 5.29]], "N": [[6.36, 4.65, 6.42], [8.22, 2.22, 2.61], [0.11, 8.09, 1.44], [1.83, 1.7, 4.31], [9.16, 8.11, 3.51], [4.45, 0.57, 8.96], [2.11, 9.71, 10.15], [9.34, 0.46, 4.33], [6.5, 0.04, 4.33], [10.3, 9.18, 6.33], [4.34, 5.45, 8.05], [10.16, 3.48, 4.03], [5.89, 1.66, 6.84], [2.86, 5.8, 1.73], [3.15, 7.21, 9.76], [6.16, 3.38, 1.13], [5.35, 6.73, 0.85], [3.96, 3.95, 10.56], [7.99, 10.19, 6.55], [2.87, 8.53, 7.58], [0.05, 6.13, 6.19], [0.49, 7.69, 8.54], [6.88, 5.06, 9.27], [1.12, 3.57, 1.2], [7.69, 2.52, 5.09], [3.55, 3.05, 2.33], [9.78, 4.93, 8.53], [1.43, 7.53, 3.97], [1.41, 10.51, 2.51], [2.05, 4.52, 4.12], [7.47, 1.12, 0.04]], "O": [[4.55, 1.02, 0.73], [3.99, 2.96, 5.11], [10.24, 5.8, 2.75], [5.02, 5.46, 4.3], [6.0, 9.12, 10.16], [8.0, 3.06, 7.89], [9.37, 10.0, 9.46], [2.99, 1.01, 6.86], [2.38, 9.76, 5.15], [2.28, 1.76, 10.32], [4.04, 0.18, 3.39], [3.15, 8.26, 1.74], [7.62, 4.85, 3.81], [5.98, 9.26, 2.09], [0.26, 2.62, 9.11], [3.09, 6.5, 5.76], [1.91, 4.62, 8.9], [8.93, 10.16, 1.6], [10.24, 1.34, 0.64], [3.82, 3.09, 7.89], [8.72, 7.42, 7.63], [10.53, 1.2, 6.68], [5.16, 9.77, 6.45], [7.88, 7.82, 1.01], [7.01, 6.98, 5.22], [4.64, 8.31, 4.09], [1.1, 3.53, 6.72], [8.59, 3.54, 0.04], [5.91, 7.28, 7.77]], "Si": [[10.06, 6.46, 7.78], [2.9, 3.02, 3.91], [7.0, 2.96, 6.59], [9.08, 8.54, 1.84], [8.32, 4.15, 9.1], [0.08, 7.33, 3.0], [2.46, 0.13, 3.79], [8.96, 0.3, 0.12], [3.62, 7.0, 0.76], [6.56, 5.52, 4.85], [8.47, 3.48, 3.89], [6.29, 8.18, 0.87], [2.76, 4.21, 1.28], [3.18, 0.44, 10.1], [3.5, 4.3, 8.95], [6.08, 5.68, 7.91], [7.79, 1.12, 4.0], [4.65, 2.64, 1.12], [2.02, 8.3, 9.09], [6.42, 0.12, 6.12], [5.27, 9.66, 3.48], [9.57, 0.11, 6.0], [4.38, 1.58, 7.63], [7.61, 2.55, 0.97], [0.8, 2.37, 0.04], [0.57, 3.95, 8.27]], "Zr": [[10.53, 1.32, 2.94], [3.29, 6.83, 3.6], [1.37, 7.84, 6.01], [3.98, 4.76, 5.97], [8.5, 8.23, 5.44]]}}, "density": {"method": "The volume that VASP's r²SCAN+rVV10 gave after the learned potential's quench.", "known_error": "It was 4% from the measured density (root mean square) in 45 oxide glasses and dense films.", "g_per_cm3": 3.26}, "thermal_conductivity": {"method": "Calculated by the harmonic theory of Allen and Feldman, in r²SCAN+rVV10 without spin, by our plane-wave PAW DFT code. That relaxed the cell's atoms again at its volume, to 0.003 eV/Å, and found its force constants by perturbation theory, at 500 eV and Γ. They were interpolated to 4×4×4 wavevectors, with the long-ranged forces of the Born charges. A mode's diffusivity sums its couplings to the others by the heat flux, and we gave that sum's delta function a Gaussian's standard deviation of 1.6 meV, which is four spacings of the lower half of the modes. The modes have Bose–Einstein statistics, and the structure is frozen at every temperature. Anharmonicity, the long free paths of sound waves, any electrons' heat and a film's interfaces are left out.", "known_error": "It usually reads low, and it failed its check on films. For about 55 bulk oxide glasses at room temperature, it gave a median 0.8 of the measured value, and 0.65 to 1.1 for eight in ten. About a quarter of those were measured as diffusivities, which we multiplied by our own heat capacities. For 19 oxide and nitride films the median was 0.8 too, but that range was 0.5 to 1.6, and it predicted the changes between one laboratory's films no better than assuming none. In–Zn and In–Ga–Zn oxides read 0.45 to 0.75, and no oxide of Hf or Zr could be checked. Other temperatures are nearly unchecked, and the cold values can be much lower still, as Si₃N₄'s was at 100 K.", "at_300_k_w_per_m_k": 1.07, "along_x_y_and_z_at_300_k_w_per_m_k": [1.11, 1.09, 1.01], "by_temperature_w_per_m_k": {"100 K": 0.435, "150 K": 0.667, "200 K": 0.841, "250 K": 0.971, "300 K": 1.07, "400 K": 1.2, "500 K": 1.28, "600 K": 1.33}}, "dielectric_response": {"method": "Perturbation theory in r²SCAN+rVV10 by our DFT code, on a shifted 2×2×2 mesh, with the ions' part from the harmonic modes at Γ. One soft mode can dominate that part in a cell.", "known_error": "These weren't themselves checked against measurements. In 356 oxide cells both constants were a median 2% above those of a method in VASP, whose static constant erred by about 25% against measured oxides. That one was 1.6 to 1.8 times too high for five of nine films with much La or Zr, and only 0.4 to 0.6 of the four highest measured constants, those of Nb₂O₅, SrTa₂O₆, LaLuO₃ and a bismuth borate.", "electronic_dielectric_constant": 3.64, "static_dielectric_constant": 9.06, "mean_born_charges_e": {"Al": 2.74, "N": -2.38, "O": -2.0, "Si": 3.28, "Zr": 4.37}}, "run_times": ["r²SCAN+rVV10 relaxation, perturbation theory with a field and Allen–Feldman sums in our DFT code (100 atoms): 262 s on 16 vCPUs (AMD EPYC)."]}